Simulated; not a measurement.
{"material": "amorphous SiO₂/largely crystalline HfO₂ with an oxide layer of 50% Hg and 50% La", "family": "dipole layers between amorphous silica and largely crystalline hafnia", "design": {"dopant": "La", "codopant": "Hg", "share": 50}, "added_cations_1e14_per_cm2": {"Hg": 3.63, "La": 3.63}, "method": "Learned potentials made this structure. NEP89 quenched the two films, and PET-MAD relaxed them, and then, with every mass set to 25 u, melted the middle of the stack at 5000 K, held it at 3200 K for 4.5 ps, cooled it to 1400 K in 9 ps and then to 100 K, and relaxed it. r²SCAN at 500 eV (PAW, Γ point, dipole correction) then relaxed it for up to 12 steps, towards 0.12 eV/Å. Atoms tagged 0 stayed where the potentials put them, and those tagged 2 moved as one body. The undoped stacks' and crystalline oxides' values were calculated beforehand in the DFT code, with the same PAW files. A threshold shift is the vacuum step of a blank, which is the same stack with a layer of HfO₂, less this stack's.", "check_against_measurements": "This method missed its check: for six elements, differences between mean shifts were 0.32 V off, where 0.25 was allowed and predicting no change gives 0.44. That supports a large change's direction, and not its size. The other quantities are unchecked. No measured shift was compared for Hg.", "limits": "There is no silicon channel, gate metal or fixed charge, and the layer was put at the interface by hand. The potentials have no explicit long-range electrostatics. PET-MAD's energies favour large dipoles more than r²SCAN's do, so it probably exaggerates differences between layers. The slab's free faces can set its gap. The melt's height is fixed by an assumed volume for each oxide, which the added thickness mostly repeats.", "note": "This is one small glass. Its step scatters from glass to glass by 0.6 to 1.2 V, depending on the layer, so only the mean of many is a prediction. A state's shares are as the DFT code divides it among the atoms, and another division would give other shares.", "zero_of_the_shifts": "The blank only adds HfO₂ to HfO₂, which should shift nothing, yet its vacuum step lies 0.26 ± 0.05 V from that of the stack with no layer, for an unknown cause. So the zero of these shifts is unsure by about that much, and those from the blank were mostly more negative than the measured ones.", "left_out_of_the_mean_because": "the gap was under 0.2 eV", "r2SCAN": {"vacuum_step_hafnia_less_silica_eV": -0.784, "slab_gap_eV": 0.014, "highest_filled_state_shares": {"Si": 0.0, "O": 0.95, "Hf": 0.04, "La": 0.0, "Hg": 0.0}, "lowest_empty_state_shares": {"Si": 0.0, "O": 0.94, "Hf": 0.04, "La": 0.01, "Hg": 0.01}, "threshold_shift_V": -0.377, "largest_force_left_eV_per_angstrom": 0.116, "dopants": {"Hg": {"effective_coordination_number": 2.36, "oxygen_bond_angstrom": 2.198, "share_of_its_oxygens_on_Si": 0.45, "share_of_its_oxygens_on_Hf": 0.64}, "La": {"effective_coordination_number": 5.24, "oxygen_bond_angstrom": 2.422, "share_of_its_oxygens_on_Si": 0.47, "share_of_its_oxygens_on_Hf": 0.79}}, "Si_O_Si_bridges": 41, "oxygens_on_one_Si": 14, "O_O_bonds": 0}, "structure_from_the_learned_potentials": {"cell_angstrom": [10.5, 10.5, 30.0], "elements": "Si Si O O Si O Si O Si Si O O O O O O Si O O Si O O Si O O O O O Si O O O O Si O O Si Si O O Si O Si Si O O Si Si O O O O O O Si O O O O O O O Si O O Si O Si Si O O Si O O O O O O Hf O Hf O O O Hf O O O O O O O Hf O O Hf O O O Hf O Hf Hf Hf Hf O Hf O Hf Hf O Hf O O O O O Hf O O Hf Hf O O Hf Hf O O O O O O O O O Hf Hf O O O Hf O Hf Hf O O La O O La Hg Hg O Hg La Hg O O O La O O", "tags": "010100001110000111011110010011111110011000011100010101100011100111101110222111122111211111221222111121221221211221212112212121111211122211211112111111111111111111", "positions_angstrom": [[4.026, 0.804, 6.329], [9.526, 0.188, 14.791], [7.85, 9.579, 5.483], [7.855, 3.956, 9.044], [6.425, 9.243, 6.24], [7.815, 1.216, 8.697], [9.622, 6.257, 6.158], [5.628, 2.714, 8.976], [3.291, 9.211, 12.586], [3.24, 1.446, 11.334], [1.444, 4.963, 11.765], [0.784, 2.546, 5.638], [5.471, 4.987, 5.689], [0.204, 5.222, 5.458], [9.85, 6.064, 7.777], [8.077, 6.634, 9.863], [7.19, 2.496, 9.508], [1.613, 9.779, 9.489], [6.724, 6.075, 7.75], [7.214, 5.458, 9.156], [10.221, 4.579, 9.915], [3.432, 4.18, 10.237], [10.399, 4.371, 11.526], [9.876, 7.841, 5.811], [8.093, 5.905, 5.648], [3.755, 10.421, 11.544], [2.8, 4.302, 5.577], [1.184, 4.244, 7.65], [8.543, 7.986, 10.651], [7.294, 2.147, 11.049], [1.709, 6.091, 9.384], [2.563, 1.646, 9.845], [8.382, 10.063, 13.846], [4.739, 4.066, 9.271], [5.784, 5.169, 9.919], [3.598, 0.368, 7.862], [8.024, 10.09, 8.606], [2.571, 5.527, 10.674], [4.687, 8.586, 13.086], [4.524, 2.376, 6.173], [1.084, 0.961, 5.941], [5.212, 10.276, 5.856], [9.383, 9.387, 6.053], [7.776, 7.856, 16.953], [10.321, 2.754, 11.746], [4.536, 2.277, 11.847], [1.238, 4.073, 6.039], [2.177, 0.593, 8.651], [4.113, 4.438, 7.83], [6.867, 4.378, 15.834], [6.049, 7.687, 5.842], [3.603, 6.537, 11.347], [2.629, 0.649, 5.46], [8.062, 9.428, 10.044], [8.533, 0.262, 17.68], [6.734, 9.429, 7.843], [9.28, 9.691, 7.658], [1.032, 0.646, 7.529], [9.325, 5.053, 12.49], [2.064, 1.742, 12.441], [10.189, 8.144, 10.665], [10.432, 10.447, 5.36], [4.257, 4.004, 6.272], [10.481, 9.434, 15.199], [5.26, 0.529, 14.757], [0.447, 1.448, 12.431], [8.94, 6.926, 16.312], [0.467, 5.274, 8.671], [0.885, 9.257, 10.844], [7.84, 7.997, 12.063], [10.38, 1.282, 13.93], [6.55, 6.152, 6.156], [5.511, 9.778, 23.829], [7.977, 8.359, 22.486], [2.961, 9.901, 23.942], [6.887, 8.316, 15.618], [1.769, 8.594, 17.632], [0.205, 1.202, 21.853], [0.175, 4.853, 19.651], [10.484, 9.929, 23.985], [9.813, 1.355, 23.632], [3.733, 7.635, 15.672], [0.267, 8.22, 21.984], [8.791, 4.571, 19.548], [9.58, 4.692, 23.499], [7.0, 5.966, 13.666], [6.086, 3.354, 18.77], [0.16, 4.847, 21.818], [5.498, 4.869, 21.847], [0.199, 6.442, 18.365], [3.072, 6.559, 23.869], [8.001, 4.507, 22.315], [0.686, 1.281, 19.679], [0.576, 3.018, 23.778], [8.446, 6.384, 23.96], [6.732, 9.963, 22.259], [8.438, 9.16, 17.646], [7.202, 2.616, 21.034], [1.83, 2.924, 15.339], [2.473, 6.968, 18.638], [5.541, 1.302, 22.023], [5.607, 7.978, 19.542], [4.216, 8.241, 23.38], [1.906, 3.014, 22.253], [4.999, 9.188, 15.722], [2.729, 8.268, 21.966], [1.617, 9.964, 22.335], [4.277, 1.129, 19.217], [4.268, 1.055, 23.633], [0.114, 5.631, 16.565], [1.717, 10.212, 20.155], [9.638, 8.034, 23.537], [0.386, 6.444, 23.841], [3.614, 8.51, 19.531], [2.806, 4.806, 22.025], [4.448, 6.342, 18.796], [5.794, 1.745, 24.64], [2.282, 3.229, 17.187], [9.55, 0.756, 18.794], [8.663, 2.964, 24.341], [6.942, 6.333, 22.442], [6.955, 4.398, 20.187], [8.052, 0.874, 22.911], [1.701, 6.223, 20.248], [4.335, 4.942, 23.534], [8.018, 4.284, 14.13], [2.546, 9.737, 13.934], [5.162, 9.294, 17.703], [5.4, 8.233, 21.69], [3.492, 3.019, 23.703], [4.237, 3.397, 16.7], [6.904, 6.524, 20.428], [1.864, 1.398, 18.038], [5.564, 6.771, 23.816], [2.746, 1.15, 22.111], [1.699, 6.468, 22.271], [6.107, 1.434, 19.8], [1.342, 3.132, 20.209], [6.024, 4.297, 24.32], [2.399, 5.434, 17.152], [3.205, 10.169, 18.452], [6.59, 9.952, 20.22], [1.867, 8.739, 15.641], [6.853, 2.812, 23.401], [9.616, 4.572, 15.202], [1.028, 6.862, 15.095], [6.244, 2.29, 16.29], [0.415, 3.917, 17.767], [3.208, 10.215, 16.359], [5.107, 5.616, 16.757], [2.551, 5.61, 14.284], [5.439, 6.461, 12.414], [0.223, 0.077, 11.578], [3.988, 3.885, 13.09], [6.616, 0.684, 12.644], [3.22, 1.462, 14.785], [7.126, 0.969, 18.018], [1.996, 8.547, 11.788], [7.27, 2.453, 13.968], [8.873, 7.59, 13.977], [6.767, 7.095, 17.926], [8.89, 0.836, 16.161]]}, "structure_after_r2SCAN": {"cell_angstrom": [10.5, 10.5, 30.0], "elements": "Si Si O O Si O Si O Si Si O O O O O O Si O O Si O O Si O O O O O Si O O O O Si O O Si Si O O Si O Si Si O O Si Si O O O O O O Si O O O O O O O Si O O Si O Si Si O O Si O O O O O O Hf O Hf O O O Hf O O O O O O O Hf O O Hf O O O Hf O Hf Hf Hf Hf O Hf O Hf Hf O Hf O O O O O Hf O O Hf Hf O O Hf Hf O O O O O O O O O Hf Hf O O O Hf O Hf Hf O O La O O La Hg Hg O Hg La Hg O O O La O O", "tags": "010100001110000111011110010011111110011000011100010101100011100111101110222111122111211111221222111121221221211221212112212121111211122211211112111111111111111111", "positions_angstrom": [[4.026, 0.804, 6.329], [9.433, 0.141, 14.772], [7.85, 9.579, 5.483], [7.847, 3.948, 9.042], [6.425, 9.243, 6.24], [7.815, 1.216, 8.697], [9.622, 6.257, 6.158], [5.628, 2.714, 8.976], [3.258, 9.136, 12.601], [3.219, 1.372, 11.36], [1.412, 4.88, 11.757], [0.784, 2.546, 5.638], [5.471, 4.987, 5.689], [0.204, 5.222, 5.458], [9.85, 6.064, 7.777], [8.081, 6.61, 9.852], [7.186, 2.492, 9.506], [1.628, 9.757, 9.475], [6.724, 6.075, 7.75], [7.207, 5.448, 9.147], [10.208, 4.546, 9.891], [3.435, 4.151, 10.242], [10.38, 4.278, 11.486], [9.876, 7.841, 5.811], [8.093, 5.905, 5.648], [3.757, 10.347, 11.578], [2.8, 4.302, 5.577], [1.184, 4.244, 7.65], [8.55, 7.96, 10.625], [7.276, 2.135, 11.049], [1.704, 6.073, 9.411], [2.56, 1.611, 9.874], [8.255, 10.009, 13.878], [4.734, 4.058, 9.266], [5.775, 5.166, 9.913], [3.598, 0.368, 7.862], [8.024, 10.09, 8.606], [2.548, 5.47, 10.692], [4.647, 8.541, 13.188], [4.524, 2.376, 6.173], [1.084, 0.961, 5.941], [5.212, 10.276, 5.856], [9.383, 9.387, 6.053], [7.673, 7.706, 16.945], [10.328, 2.655, 11.66], [4.505, 2.207, 11.875], [1.238, 4.073, 6.039], [2.177, 0.593, 8.651], [4.113, 4.438, 7.83], [6.708, 4.354, 15.713], [6.049, 7.687, 5.842], [3.557, 6.483, 11.408], [2.629, 0.649, 5.46], [8.07, 9.414, 10.042], [8.421, 0.106, 17.646], [6.734, 9.429, 7.843], [9.28, 9.691, 7.658], [1.032, 0.646, 7.529], [9.289, 4.912, 12.472], [2.028, 1.624, 12.461], [10.194, 8.085, 10.617], [10.432, 10.447, 5.36], [4.257, 4.004, 6.272], [10.398, 9.387, 15.163], [5.199, 0.438, 14.807], [0.408, 1.36, 12.401], [8.826, 6.776, 16.292], [0.467, 5.274, 8.671], [0.885, 9.2, 10.803], [7.838, 7.957, 12.036], [10.271, 1.222, 13.881], [6.55, 6.152, 6.156], [5.388, 9.542, 23.809], [7.854, 8.123, 22.466], [2.839, 9.666, 23.922], [6.747, 8.182, 15.649], [1.658, 8.431, 17.596], [0.092, 0.97, 21.839], [0.077, 4.631, 19.631], [10.362, 9.694, 23.965], [9.69, 1.119, 23.612], [3.6, 7.504, 15.606], [0.152, 7.981, 21.97], [8.685, 4.306, 19.529], [9.457, 4.457, 23.479], [6.969, 5.916, 13.593], [6.038, 3.091, 18.74], [0.044, 4.626, 21.801], [5.398, 4.575, 21.872], [0.081, 6.257, 18.365], [2.95, 6.323, 23.85], [7.878, 4.271, 22.295], [0.557, 1.067, 19.657], [0.454, 2.782, 23.759], [8.323, 6.149, 23.94], [6.61, 9.727, 22.239], [8.396, 9.002, 17.595], [7.059, 2.367, 21.043], [1.749, 2.784, 15.32], [2.287, 6.781, 18.6], [5.418, 1.067, 22.003], [5.484, 7.759, 19.516], [4.093, 8.005, 23.36], [1.783, 2.778, 22.233], [4.879, 9.055, 15.632], [2.606, 8.032, 21.946], [1.495, 9.729, 22.316], [4.157, 0.908, 19.236], [4.145, 0.819, 23.613], [-0.01, 5.483, 16.533], [1.579, 9.988, 20.129], [9.515, 7.798, 23.517], [0.263, 6.209, 23.821], [3.458, 8.308, 19.552], [2.684, 4.57, 22.005], [4.288, 6.19, 18.744], [5.671, 1.509, 24.621], [2.178, 3.067, 17.161], [9.368, 0.632, 18.813], [8.541, 2.729, 24.321], [6.819, 6.097, 22.422], [6.866, 4.151, 20.158], [7.929, 0.639, 22.891], [1.616, 5.972, 20.228], [4.213, 4.706, 23.514], [7.956, 4.197, 14.049], [2.462, 9.634, 13.932], [4.953, 9.026, 17.703], [5.28, 7.977, 21.681], [3.369, 2.783, 23.684], [4.144, 3.282, 16.731], [6.745, 6.259, 20.405], [1.751, 1.219, 18.035], [5.442, 6.535, 23.797], [2.623, 0.914, 22.092], [1.577, 6.233, 22.252], [5.99, 1.185, 19.741], [1.211, 2.904, 20.207], [5.901, 4.062, 24.301], [2.251, 5.299, 17.078], [3.056, 9.991, 18.432], [6.454, 9.704, 20.198], [1.74, 8.626, 15.606], [6.73, 2.576, 23.381], [9.493, 4.387, 15.218], [0.85, 6.773, 15.071], [6.21, 2.217, 16.265], [0.323, 3.752, 17.749], [3.11, 10.072, 16.343], [4.924, 5.528, 16.655], [2.414, 5.524, 14.268], [5.39, 6.354, 12.383], [0.184, -0.015, 11.561], [3.941, 3.805, 13.155], [6.535, 0.643, 12.598], [3.172, 1.344, 14.795], [6.945, 0.695, 17.939], [1.989, 8.489, 11.759], [7.205, 2.372, 13.965], [8.811, 7.584, 13.981], [6.685, 6.948, 17.945], [8.826, 0.759, 16.174]]}, "run_times": ["melt and quench of 2 cells with the learned potential PET-MAD, 64 runs (162 atoms): 2,483 to 5,645 s each on 4 vCPUs (AMD EPYC, Intel Xeon).", "r²SCAN relaxation, 117 runs (162 atoms): 129 to 1,489 s each on 16 vCPUs (AMD EPYC, Intel Xeon).", "HSE06 single point, 3 runs (162 atoms): 426 to 849 s each on 16 vCPUs (AMD EPYC, Intel Xeon)."]}